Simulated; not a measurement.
{"defect": "a dangling bond on In, backed by two As and one O", "passivant": "F", "place": "0.2 Å into the InAs from interface 1, the upper cation-terminated (001) face of InAs under HfO₂", "stack": "HfO₂ on In-terminated InAs(001)", "series": ["one dangling bond's passivants (at H100, a dangling bond on In, backed by two As and one O) in a stack of HfO₂ on In-terminated InAs(001), by the passivant"], "model": "The clean cell has 227 atoms and is 12.2 × 12.2 Å in the plane. It repeats 16 Å of InAs and 12 Å of amorphous HfO₂, with no vacuum. The cell is a periodic stack of 16 Å of InAs(001), at its own r²SCAN lattice in the plane, and 12 Å of amorphous HfO₂, of about 9.9 g/cm³. The channel's two faces have 35 In–O and 2 In–H bonds. The film has just enough oxygen to close every shell. The learned potentials NEP89 and PET-MAD melted the film and cooled it over about 160 ps, with restraints that kept the faces' chosen bonds, the layers and a small dipole, and kept it from crystallising. It was chosen from several such quenches for a clean gap and a weak field in the channel, in r²SCAN. r²SCAN made and undid 24 defects in it, to let it settle, and relaxed its atoms and its period. A real interface has many local structures, and this is only one model.", "method": "Plane-wave PAW DFT in our DFT code, with waves that fade out about a cutoff of 510 eV and end at 561, the one k-point (¼, ¼, ¼) and 0.01 eV of Gaussian smearing. The meta-GGA r²SCAN and the screened hybrid HSE06 each relaxed all the atoms, at a fixed lattice. The learned potential PET-MAD, which knows no charge, relaxed 10 starts of the bare defect and 40 with the passivant, and proposed their forms. Rough neutral single points, and then the relaxed states' orbitals, suggested which charges could be stable with the Fermi level between about -1.6 and 2.5 eV on HSE06's scale below. No charge past ±4 was tried, nor past ±2 in a cell that differs from the clean one only by an O atom or an added H. r²SCAN relaxed the likeliest forms, and any that were built by rule, with the charge +1, 0 or −1 when bare and 0 with the passivant. In each charge that the passivated one held, it also relaxed any new form among the lowest two that another learned potential found from those forms and 32 or more distortions. For the passivated defect that search had two rounds, whose starts and forms are counted together, repeats included. The second had more and other distortions, and handed up to twice as many forms to r²SCAN. HSE06 relaxed the lowest of them, and further starts. Each charge's lowest state was then solved again with a free spin and a search for lower electronic states. A charge counts only if it stays at the defect, and its periodic images are removed by this study's own solution of Komsa and Pasquarello's model for layered dielectrics. The single points are only of the charges that HSE06 holds. So small a cell can't show a shallow level. A layer's band edges are calculated apart, in the same functional on a k-mesh, and lined up by the potential at its inner atoms. They are the bulk material's, and lack a thin layer's confinement, though a monolayer's are those of the lone sheet. A crystal's have r²SCAN's shift from spin–orbit coupling, which nothing else has, and a glass's lie in the tails of its bands. No energy has vibrations or temperature.", "known_errors": "Against 10 measured activation energies of H₂'s reaction with dangling bonds and of the H's loss, with zero-point terms, HSE06 was 0.35 eV off on average (16% of their size). That missed our marks, but beat predicting no change between like cases. The others' mean misses were: HISS 0.36 eV (17%), r²SCAN 0.39 eV (18%). At the Si and Ge of a channel, its barriers counted from H₂ in the gas were on average 0.33 eV too low (21%), and its energies to free an H atom 0.48 eV too high (18%). Some of the measured barriers count from H₂ dissolved in the oxide, which could move that first error by 0.1 eV (6%) either way. Those are all in Si, SiGe, SiC or SiO₂, and no other material's, passivant's or step's energy was checked. r²SCAN's anharmonic X–H stretches were on average 2.6% from 12 measured ones, some of them on free surfaces. That failed our check, as it did no better between like cases than predicting no change. Against 10 measured levels of dangling bonds at Si and SiC under SiO₂, HSE06 was 0.58 eV off on average (28% of the gap). That failed our check, as it did no better between like cases than predicting no change. On Si its +1/0 levels were on average 0.31 eV too low (28%), and its 0/−1 levels 0.13 eV too high (12%). On SiC those of a C adatom over a second-layer C, which may not be the measured centre, were 2.01 eV too high (62%). Against 46 measured levels of main-group defects in bulk crystals, placed in the middle of such stacks' channels, HSE06 gave a value for 43, and was 0.13 eV off on average (7% of the gap). That missed our marks, but beat predicting no change between like cases. Against 24 measured levels of transition metals placed likewise, HSE06 was 0.18 eV off on average (13% of the gap). That passed our check. Against 9 measured levels in insulators, which are less surely assigned, HSE06 gave a value for 7, and was 0.54 eV off on average (8% of the insulator's calculated gap), mostly too low. That missed our marks, but beat predicting no change between like cases. Against 36 measured valence offsets at insulators, HSE06 was 0.73 eV off on average (36% of their size), mostly too low. That missed our marks, but beat predicting no change between like cases. HSE06's isotropic hyperfine couplings were a median of 22% from 9 measured ones. That missed our marks, but beat predicting no change between like cases. A 4×4 k-mesh moved r²SCAN's formation energies of seven defects by up to 0.03 eV (about 1%) in a stack on Si that is 12 Å wide, and a Si vacancy's by 0.18 eV (about 5%) in one of 11 Å. The search for forms had one round unless the method says two, and it can miss a lower one, above all in a glass. After one round, a harder search put some charge over 0.1 eV lower in r²SCAN in 18 of 70 random defects, by 0.55 eV on average (19% of those formation energies) and up to 1.3. After two, a third round did so in 8 of 50 others, by 0.47 eV on average (23% of those formation energies) and up to 1.0. A state with fewer than two unpaired electrons had our DFT code's light search for lower electronic states, and its standard one lowered none of 180 such states. In 139 defects, VASP's r²SCAN levels on the same structures differed by 0.02 eV on average (0.8% of the first layer's HSE06 gap). In 73 cases drawn at random, a wider search from another seed found a passivated form over 0.1 eV lower in r²SCAN for 21, by up to 3.44 eV (74% of its binding energy). In 69 cases, VASP's r²SCAN binding energy on the same structures differed by 0.03 eV on average (0.5%).", "notes": ["The stack was built round an H atom at this site, so a larger passivant may have less room than one that was there as the insulator grew.", "In each charge the search preferred forms in which the passivant stays as a cap on that atom. One with other bonds can be lower.", "In HSE06 the passivant isn't only a cap, as it also bonds to other atoms: in charge 0, Hf130. Such a charge's energies aren't those of one bond.", "The lone interstitial: In HSE06's charge +1 it brings the new bonds As48–F228 and In56–F228. In HSE06's charge −1 it brings the new bond In56–F228.", "Bare: At a level outside the gap of InAs, one of the two charges would in time give its carrier to those bands. It stays at the defect here, since this thin cell's gap is wider or its own atoms hold it.", "With the passivant: No other charge was run, as no form had an orbital at the defect that could take one in that range. This cell can't show a shallow level.", "With the passivant: The defect may have further levels in its own layer's wider gap, since a charge whose orbital lies in the bands of InAs can't be kept on it here."], "conventions": "Edges, levels and orbitals count from each functional's own valence edge of InAs, where that layer comes nearest to the bare defect, though a lone interstitial inside that layer counts from the edge at its own place. A built-in field makes that edge vary with depth, which moves any energy that changes the charge. A binding energy is what it takes to remove the passivant, and a reaction energy is negative where passivation gives energy off. An energy at an edge or at mid-gap has the Fermi level there in InAs, and each defect in its lowest held charge. Atoms keep their numbers in the clean stack, added ones follow those, and z runs across the layers. Each near atom is at its periodic image nearest the defect, so a bond may cross the cell's edge. An IAO charge is an atom's charge in our DFT code's intrinsic atomic orbitals.", "band_edges_eV": {"HSE06": {"InAs": {"valence": 0.0, "conduction": 0.25}, "amorphous HfO₂": {"valence": -2.46, "conduction": 3.09}}, "HISS": {"InAs": {"valence": 0.0, "conduction": 0.55}, "amorphous HfO₂": {"valence": -2.95, "conduction": 3.41}}, "TASK": {"InAs": {"valence": 0.0, "conduction": 0.57}, "amorphous HfO₂": {"valence": -2.02, "conduction": 3.3}}, "r²SCAN": {"InAs": {"valence": 0.0, "conduction": -0.02}, "amorphous HfO₂": {"valence": -1.94, "conduction": 2.51}}}, "binding_energy_eV": {"against a free F atom": {"with both in charge 0": {"HSE06": 4.91, "HISS": 5.09, "r²SCAN": 5.22}, "at the valence edge": {"HSE06": 3.91, "HISS": 3.89, "r²SCAN": 4.49}, "at mid-gap": {"HSE06": 4.03, "HISS": 4.17, "r²SCAN": 4.49}, "at the conduction edge": {"HSE06": 4.15, "HISS": 4.44, "r²SCAN": 4.49}}, "against interstitial F, as found at one place 7.8 Å into the InAs": {"at the valence edge, where HSE06 gives that the charge +1": {"HSE06": 1.1, "r²SCAN": 1.13}, "at mid-gap, where HSE06 gives that the charge −1": {"HSE06": 1.17, "r²SCAN": 1.13}, "at the conduction edge, where HSE06 gives that the charge −1": {"HSE06": 1.17, "r²SCAN": 1.13}}}, "reaction_energy_at_mid-gap_eV": {"exchanging atoms with F₂ molecules": {"HSE06": -3.25, "HISS": -3.52, "r²SCAN": -3.63}, "from HF, giving off 1/2 H₂": {"HSE06": -0.35, "HISS": -0.48, "r²SCAN": -0.82}}, "effect on the gap of InAs": {"bare, it has the charge +1 across the gap, as a fixed charge or an ionised donor; with the passivant, it is neutral across the gap": ["HSE06", "HISS"]}, "lowest_held_charges_as_the_Fermi_level_rises_through_that_gap": {"bare": {"HSE06": ["+1"], "HISS": ["+1"], "TASK": ["+1"], "r²SCAN": ["+1"]}, "passivated": {"HSE06": ["0"], "HISS": ["0"], "r²SCAN": ["0"]}}, "charge_transition_levels_eV": {"bare": {"+1/0, which are never the lowest together in HSE06": {"HSE06": 1.01, "HISS": 1.19, "TASK": 0.84, "r²SCAN": 0.73}, "+1/−1": {"HSE06": 1.0, "HISS": 1.21, "TASK": 0.94, "r²SCAN": 0.75}, "0/−1, which are never the lowest together in HSE06": {"HSE06": 0.99, "HISS": 1.23, "TASK": 1.03, "r²SCAN": 0.77}}, "passivated": "No deep level was found."}, "agreement_of_the_functionals": {"spread_of_the_binding_energy_at_mid-gap": "0.46 eV, or 11% of HSE06's binding energy", "all_give_the_reaction_with_the_elements_one_sign": true, "all_give_one_effect_on_the_gap": true}, "bare_at_mid-gap_in_HSE06": [{"charge": "+1", "net_spin_moment_mu_B": 0, "atoms": [{"atom": "In88", "bonds_angstrom": {"O91": 2.113, "O95": 2.218, "As80": 2.59, "As79": 2.764}, "bond_angles_degrees": [81.0, 93.6, 104.1, 106.7, 111.9, 154.9], "iao_charge": 0.76, "iao_charge_in_the_clean_stack": 0.58}, {"atom": "In1", "bonds_angstrom": {"O105": 2.141, "O103": 2.172, "As14": 2.58, "As9": 2.666}, "bond_angles_degrees": [73.7, 92.6, 109.7, 109.8, 122.3, 139.5], "iao_charge": 0.74, "iao_charge_in_the_clean_stack": 0.76}, {"atom": "O193", "bonds_angstrom": {"Hf146": 2.001, "Hf115": 2.039}, "bond_angles_degrees": [109.3], "iao_charge": -0.79, "iao_charge_in_the_clean_stack": -0.81}, {"atom": "In4", "bonds_angstrom": {"H108": 1.736, "O104": 2.215, "As9": 2.594, "As12": 2.661}, "bond_angles_degrees": [89.2, 89.6, 91.1, 121.6, 128.9, 137.9], "iao_charge": 0.56, "iao_charge_in_the_clean_stack": 0.5}, {"atom": "O107", "bonds_angstrom": {"Hf185": 1.912, "In3": 2.052}, "bond_angles_degrees": [138.9], "iao_charge": -0.77, "iao_charge_in_the_clean_stack": -0.77}], "new_bonds_angstrom": {"In4–O104": 2.21, "In88–O95": 2.22}, "broken_bonds_angstrom": {"In1–O193": 2.89, "In4–O107": 3.16}, "largest_move_of_a_host_atom_angstrom": {"within 5 Å": 0.4, "beyond": 0.94}, "included_correction_for_periodic_images_eV": 0.05}], "passivated_in_HSE06": [{"charge": "0", "net_spin_moment_mu_B": 0, "atoms": [{"atom": "F228", "bonds_angstrom": {"In88": 2.178, "Hf130": 2.274}, "bond_angles_degrees": [159.1], "iao_charge": -0.56}, {"atom": "In88", "bonds_angstrom": {"O91": 2.156, "F228": 2.178, "O95": 2.327, "As80": 2.646, "As79": 2.804}, "iao_charge": 0.89, "iao_charge_in_the_clean_stack": 0.58}], "new_bonds_angstrom": {"In88–O95": 2.33, "In88–F228": 2.18, "Hf130–F228": 2.27}, "largest_move_of_a_host_atom_angstrom": {"within 5 Å": 0.29, "beyond": 0.08}, "included_correction_for_periodic_images_eV": 0.0, "near_atoms_angstrom": {"F228": [-0.96, 0.04, 0.52], "In88": [0.96, -0.04, -0.52], "O95": [2.21, -1.0, 1.19], "As79": [-0.73, 1.32, -2.29], "O91": [2.56, 1.38, -0.23], "O198": [-0.91, 1.96, 2.35], "O136": [-0.06, -2.89, 1.36], "O182": [1.65, 1.45, 2.34], "Hf130": [-2.66, 0.86, 1.78], "O122": [-1.58, -0.61, 2.91], "As80": [2.06, -1.83, -2.11], "Hf215": [0.18, 0.51, 3.5], "O97": [-3.42, 1.41, -0.11], "Hf154": [3.48, 0.71, 1.46], "O224": [0.58, -1.69, 3.59], "In85": [-2.5, 2.9, -1.18], "Hf117": [-1.4, -2.65, 2.72], "O99": [-2.85, -3.14, 1.35], "O96": [-4.31, -0.39, 1.5]}}], "higher_forms_with_the_passivant": {"charge 0": {"r²SCAN": [{"eV_higher": 0.48, "net_spin_moment_mu_B": 0, "new_bonds_angstrom": {"In87–F228": 2.3, "In88–F228": 2.24}}]}}, "run_times": ["r²SCAN relaxation in our DFT code, 18 runs (226 to 228 atoms): 196 to 1,053 s each on 16 vCPUs (AMD EPYC, AMD EPYC 9755, Intel Xeon, Intel Xeon 6975P-C).", "search of the defect's forms with the learned potential PET-MAD, 5 runs (226 to 228 atoms): 233 to 335 s each on 16 vCPUs (AMD EPYC).", "r²SCAN single point with a search for lower states in our DFT code, 4 runs (227 to 228 atoms): 218 to 414 s each on 32 vCPUs (AMD EPYC).", "r²SCAN rough single points on the proposed forms in our DFT code, 11 runs (226 to 228 atoms): 182 to 311 s each on 16 vCPUs (AMD EPYC, Intel Xeon, Intel Xeon 6975P-C).", "r²SCAN relaxation in our DFT code, 8 runs (226 to 228 atoms): 195 to 1,744 s each on 32 vCPUs (AMD EPYC, AMD EPYC 9755, Intel Xeon).", "r²SCAN relaxation in our DFT code, 6 runs (226 to 228 atoms): 15 to 25 s each on one H100.", "r²SCAN single point with a search for lower states in our DFT code, 3 runs (226 atoms): 20 to 28 s each on one H100.", "HSE06 relaxation in our DFT code (227 atoms): 31 s on one H200.", "HSE06 single point with a search for lower states in our DFT code (227 atoms): 84 s on one H200.", "HSE06 relaxation in our DFT code, 7 runs (226 to 228 atoms): 29 to 53 s each on one H100.", "HSE06 single point with a search for lower states in our DFT code, 3 runs (226 atoms): 1,716 to 3,008 s each on 60 vCPUs (AMD EPYC).", "HISS single point with a search for lower states in our DFT code, 4 runs (226 to 227 atoms): 115 to 153 s each on one H100.", "HISS single point with a search for lower states in our DFT code (227 atoms): 124 s on one H200.", "TASK single point with a search for lower states in our DFT code, 3 runs (226 atoms): 22 to 39 s each on one H100.", "TASK single point with a search for lower states in our DFT code (227 atoms): 225 s on 32 vCPUs (AMD EPYC).", "relaxations with a learned potential, and not DFT, 6 runs (227 to 228 atoms): 4 to 13 s each on one shared H100.", "HSE06 single point with a search for lower states in our DFT code, 3 runs (227 to 228 atoms): 86 to 103 s each on one H100."]}